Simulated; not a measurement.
{"formula": "MgCoMn3O8", "space_group": "C2/m", "property": "Bader charges", "method": {"name": "r²SCAN+U (U = 2.3 eV on Co and 1.7 eV on Mn), with Bader's analysis of the density", "program": "our DFT code", "known_error": "In our tests on over 100 crystals, our DFT code's and VASP's mean charges of an element differed by 0.01 e in the median, and by about 0.3 e at most, in perchlorates, where our DFT code's match a calculation with all the electrons."}, "notes": ["Sites are numbered by element in the order of the structure's list, and are given only where an element's atoms differ by 0.05 e or more.", "A Bader charge is not an oxidation state: in a salt it's usually smaller, and in an alloy it also counts how the atoms share the space.", "Our own script averages the atoms' charges, and gives any maximum of the density on a bond between two like atoms of a non-metal or metalloid to those atoms.", "The remaining notes are on the crystal's structure and ground state.", "In our tests on oxides, the gap in r²SCAN with a U missed measured ones by 0.5 eV on average, and was about as often too wide as too narrow.", "r²SCAN+U can choose the wrong magnetic order, or give one to a crystal that really has none."], "caution": "The crystal's structure or ground state is in some doubt; see the notes after the results.", "structure": {"cell": {"a": 10.119, "b": 5.644, "c": 5.808, "beta": 122.69}, "sites": [["Mg", "2a", 0, 0, 0], ["Co", "2c", 0, 0, 0.5], ["Mn", "2d", 0, 0.5, 0.5], ["Mn", "4f", 0.25, 0.25, 0.5], ["O", "4i", 0.2274, 0, 0.6966], ["O", "4i", 0.2415, 0, 0.2753], ["O", "8j", 0.0253, 0.2467, 0.2998]], "relaxed_in": "r²SCAN+U (U = 2.3 eV on Co and 1.7 eV on Mn)", "starting_structure": "a calculated one from the Materials Project"}, "values": {"mean_charges_e": {"Mg": 1.77, "Co": 1.46, "Mn": 1.93, "O": -1.13}, "charges_of_unlike_sites_e": {"Mn1": 1.86, "Mn2": 1.97, "O1": -1.01, "O2": -1.19, "O3": -1.16}, "mean_basin_volumes_Å3": {"Mg": 4.9, "Co": 7.4, "Mn": 7.1, "O": 13.3}}, "ground_state": {"method": "r²SCAN+U", "program": "our DFT code", "energy_above_hull_meV_per_atom": 80, "magnetic_order": "ferromagnetic", "kind_of_order_is_decided_in_this_method": false}, "notes_on_the_results": {"notes": ["The remaining notes are on the crystal's structure and ground state.", "The magnetic order is undecided, since the lowest states are too close to rank with confidence.", "The gap depends on the order: in r²SCAN+U and on the same k-points, another state, with opposed spins and no net moment, has a gap that is 0.10 eV wider."]}, "run_times": {"this_property": ["Our DFT code, r²SCAN+U single point with Bader charges (13 atoms, 320 k-points, spin-polarised): 40 s on 16 vCPUs (AMD EPYC)."]}}